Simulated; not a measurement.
{"material": "A free film of polar orthorhombic (Pca2₁) HfO2 with (101) faces, 7 layers of cations thick, at its crystal's own lattice, bare", "series": ["A free film of polar orthorhombic (Pca2₁) HfO2 with (101) faces, at its crystal's own lattice, bare. What changes is the thickness.", "A free film of HfO2 with faces that come from the fluorite cube's {110}, 7 layers of cations thick, at its crystal's own lattice, bare. What changes is the phase and its face.", "A free film of a compound in the phase polar orthorhombic (Pca2₁) with (101) faces, 7 layers of cations thick, at its crystal's own lattice, bare. What changes is the compound."], "method": "Plane-wave PAW DFT in VASP 6.6.1, with static nuclei and a 600 eV cutoff, on a neutral periodic film of Hf14O28 with 14 Å of vacuum and a dipole correction. It was cut from the crystal's r²SCAN+rVV10 structure (indexed on a cell of 5.225, 5.015 and 5.038 Å at 90.0°, 90.0° and 90.0°), with a face of 5.015 × 7.258 Å at 90.0°. Energies are on a 2×1 k-mesh that is shifted off Γ. Levels are on a 2×2 one with Γ, which can miss a band's edge, and so are HSE06's energies, as differences from r²SCAN+rVV10's. One-shot HSE06 is HSE06's energy and levels on r²SCAN+rVV10's orbitals, without self-consistency. There is no vibrational energy, substrate or electrode. The learned potential PET-MAD, with an electrostatic term of ours, relaxed 502 arrangements of a face on 1 cut between the layers of cations, with the inside held, and then 32 whole films. It also relaxed 13 starts made from the forms that like films take at another thickness or strain, in a smaller cell or in a like compound. With steps from PET-MAD, r²SCAN+rVV10 relaxed 3 structures, and this is the lowest that keeps the phase. The others ended +0.00 and -0.12 eV from it. No larger cell was searched, and no other phase unless this film or a like one fell into it. Every atom was free, with no symmetry. The other functionals' values are single points on that structure and on its crystal's. By our own marks, a film keeps its phase if at most a twentieth of its middle layers' bonds break, as few are new, and as vectors they lie within 0.35 Å of the crystal's on average. A bond that moves by over 1.2 Å counts as broken.", "known_errors": ["r²SCAN+rVV10's bare surface energies, as means over Wulff shapes, against 17 measured on oxides, nearly all by calorimetry on powders: 28% off on average (our mark is 25%), and 7 are too large in size; the changes between them are 79% off (mark 50%), and 37 of 49 go the right way. This missed our marks. The measurements disagree too: monoclinic ZrO2 has 3.45 J/m² by its heat of solution (Radha et al., 2009), and 1.93 by that of adsorbing water (Drazin and Castro, 2015).", "r²SCAN+rVV10's shifts of the outer atoms, against 18 from diffraction on TiO2, Al2O3, MgO and ZnO: 64% off on average (our mark is 40%), and 12 are too large in size; 16 of 18 have the right sign. This missed our marks.", "The crystals' ionisation energies in HSE06, one-shot or self-consistent, against 9 from photoemission on oxides and GaN: 7% off on average (our mark is 10%), and 3 are too large in size; the changes between them are 71% off (mark 50%), and 24 of 27 go the right way. This missed our marks.", "A search with twice the effort, from another seed, found a lower form, by over 0.02 J/m², in 0 of 40 bare films that keep their phase. The largest gain was 0.00 J/m², or 0% of their mean surface energy.", "The records give the forms so found, but a film with no such start may have missed as much.", "In PBEsol, Quantum ESPRESSO's energies for each area differ from VASP's by 1.1% on average, in 82 of our bare films.", "On average over the 348 of our bare HfO2 films that had both, one-shot HSE06 differs from self-consistent HSE06 by 0.3% in the energy for each area, +0.05 eV (+0.6%) in the ionisation energy and +0.13 eV (+2.5%) in the gap.", "Another code, our DFT code, with its own PAW files, puts the polar, antipolar and tetragonal crystals' r²SCAN+rVV10 energies over the monoclinic's within 2.1 meV per cation of VASP's, and within 3.5%."], "doubts": ["Some of these results are doubtful; see the notes after them."], "thickness_at_the_crystal's_density_nm": 1.27, "r²SCAN+rVV10_phase": "Of the 67 bonds that its middle has as cut, it has broken 1, and it has made 1 new. As vectors they lie 0.21 Å from the crystal's. The coordination there is 6.6. So it keeps its phase. It is only metastable, as another film that was found lies 0.12 eV a cell (8 meV per cation) lower in r²SCAN+rVV10, at the same lattice. Of the 67 bonds that that one's middle has as cut, it has broken 7, and it has made 2 new. As vectors they lie 0.56 Å from the crystal's. The coordination there is 5.9. So it has left its phase, as it was cut. Of the compound's crystals that we calculated, each turned and strained to fit, the nearest to its middle is non-polar orthorhombic (Pbcn), with the atoms a root-mean-square 0.29 Å off, and the next is tetragonal (P4₂/nmc), at 0.39 Å. That is no close fit.", "energies": {"about": "The film's energy over that of its crystal, for the area of its two faces, so it's their mean.", "excess_energy_J_per_m2": {"r²SCAN+rVV10": 2.335, "r²SCAN": 2.066, "PBEsol": 1.937, "LDA": 2.172, "one-shot HSE06": 1.903, "HSE06": 1.895, "spread_as_percent_of_the_main_value": 19}, "the_compound's_usual_phase": "monoclinic (P2₁/c)", "the_film's_energy_over_that_phase's_crystal_meV_per_cation": {"r²SCAN+rVV10": 802.4, "r²SCAN": 732.2, "PBEsol": 688.6, "LDA": 753.5, "one-shot HSE06": 689.4, "HSE06": 687.5}, "its_own_crystal's_part_of_that_meV_per_cation": {"r²SCAN+rVV10": 44.8, "r²SCAN": 61.7, "PBEsol": 60.0, "LDA": 48.6, "one-shot HSE06": 71.9, "HSE06": 72.4}}, "r²SCAN+rVV10_stress": {"about": "The film's stress beyond its crystal's, as the mean of its two faces. It's positive where a face would shrink, and x is along the cell's first axis.", "excess_stress_N_per_m": {"xx": -2.91, "yy": 2.91, "xy": 0.09}}, "r²SCAN+rVV10_polarisation": {"the_crystal's_bound_charge_by_formal_charges": "0.91 e on each face of the cell (40 μC/cm²), positive on the bottom", "cations'_mean_shift_against_the_anions_along_x_y_and_the_normal_A": {"in_the_crystal": [0.0, -0.199, -0.207], "in_the_film's_middle": [-0.009, -0.16, -0.06]}, "about_that_shift": "The film's is the crystal's, plus the mean change in each middle cation's offset from the centre of the 8 anions that are its nearest in the unstrained crystal. ", "that_shift_in_the_middle_along_the_crystal's_as_percent_of_it": 54}, "levels_eV": {"the_top's_vacuum_over_the_bottom's": {"r²SCAN+rVV10": 2.31, "r²SCAN": 2.32, "PBEsol": 2.12, "LDA": 2.11, "HSE06": 2.43}, "about_the_edges": "Against the vacuum beside each face. The film's own edges are its last filled and first empty levels, wherever in the film they lie. The crystal's edges are those of the bulk, placed by the mean potential at the middle layers' cations, so they leave out surface states and confinement.", "the_film's_own_edges": {"r²SCAN+rVV10": {"top": {"ionisation_energy": 6.74, "electron_affinity": 4.2}, "bottom": {"ionisation_energy": 4.44, "electron_affinity": 1.89}, "gap": 2.54}, "one-shot HSE06": {"top": {"ionisation_energy": 7.51, "electron_affinity": 3.92}, "bottom": {"ionisation_energy": 5.21, "electron_affinity": 1.62}, "gap": 3.59}, "HSE06": {"top": {"ionisation_energy": 7.47, "electron_affinity": 4.1}, "bottom": {"ionisation_energy": 5.04, "electron_affinity": 1.68}, "gap": 3.36}}, "the_crystal's_edges": {"r²SCAN+rVV10": {"top": {"ionisation_energy": 7.93, "electron_affinity": 3.01}, "bottom": {"ionisation_energy": 5.62, "electron_affinity": 0.71}, "gap": 4.91}, "one-shot HSE06": {"top": {"ionisation_energy": 8.68, "electron_affinity": 2.52}, "bottom": {"ionisation_energy": 6.38, "electron_affinity": 0.22}, "gap": 6.15}, "HSE06": {"top": {"ionisation_energy": 8.7, "electron_affinity": 2.64}, "bottom": {"ionisation_energy": 6.27, "electron_affinity": 0.21}, "gap": 6.06}}}, "r²SCAN+rVV10_structure": {"about": "Coordinations are Hoppe's effective ones, with their weighted bond lengths. An anion's charge is Bader's, with its hydrogens'. A face's anions are those down to 1.2 Å under its outer layer of cations.", "space_group_within_0.05_A": "P1", "its_cut_leaves_two_like_faces": false, "the_crystal": {"coordination": 6.8, "bond_A": 2.131, "bader_charge_e": 2.66, "anions": ["4 O on 3 cations at 2.10 Å, -1.32 e", "4 O on 4 cations at 2.17 Å, -1.34 e"]}, "layers_of_cations_from_the_top": {"coordination": [4.9, 6.1, 6.6, 6.6, 6.7, 6.6, 5.3], "bond_A": [2.063, 2.101, 2.127, 2.118, 2.124, 2.119, 2.061], "bader_charge_e": [2.59, 2.64, 2.67, 2.66, 2.66, 2.64, 2.57]}, "spacings_between_them_A": [1.599, 1.939, 1.871, 1.758, 2.022, 1.364], "their_changes_from_the_crystal's_percent": [-11.8, 6.9, 3.2, -3.0, 11.5, -24.8], "each_face's_anions_and_any_foreign_ones_inside": {"top": ["2 O on 2 cations at 1.98 Å, -1.24 e", "3 O on 3 cations at 2.12 Å, -1.31 e"], "bottom": ["1 O on 2 cations at 2.00 Å, -1.26 e", "3 O on 3 cations at 2.13 Å, -1.32 e"]}, "cell_A": [[5.015, 0.0, 0.0], [0.0, 7.258, 0.0], [0.0, 0.0, 26.0]], "fractional_positions": {"O": "0.1335 0.2415 0.7311; 0.4583 0.7247 0.7039; 0.9670 0.8527 0.6988; 0.5596 0.2604 0.6880; 0.9659 0.4860 0.6524; 0.5490 0.9850 0.6270; 0.0795 0.1104 0.6262; 0.4845 0.5178 0.6215; 0.0455 0.7557 0.5847; 0.4671 0.2497 0.5577; 0.9451 0.3617 0.5513; 0.5097 0.7753 0.5467; 0.9466 0.0102 0.5104; 0.5284 0.5076 0.4870; 0.0533 0.6227 0.4816; 0.4653 0.0367 0.4813; 0.0536 0.2760 0.4414; 0.4561 0.7721 0.4171; 0.5370 0.2861 0.4099; 0.9316 0.8775 0.4097; 0.9825 0.5350 0.3598; 0.4808 0.5410 0.3464; 0.5175 0.0279 0.3462; 0.0379 0.1336 0.3436; 0.9840 0.8111 0.2911; 0.4138 0.2837 0.2768; 0.4644 0.7867 0.2744; 0.9072 0.3980 0.2689", "Hf": "0.2916 0.4668 0.6954; 0.2706 0.0245 0.6932; 0.7527 0.7427 0.6452; 0.7395 0.2659 0.6204; 0.2642 0.9931 0.5619; 0.2620 0.5365 0.5545; 0.7314 0.2558 0.4908; 0.7291 0.7883 0.4817; 0.2724 0.5090 0.4227; 0.2548 0.0486 0.4145; 0.7170 0.7746 0.3488; 0.7172 0.3039 0.3329; 0.2020 0.5580 0.2897; 0.2611 0.0261 0.2871"}}, "notes_on_the_results": {"doubts": ["By formal charges, the crystal's polarisation and any moved ions leave over 11 μC/cm² on each face. So its energy and stress include those of the field and the changed polarisation throughout it, and aren't its faces' own.", "No barrier towards the lower film was calculated, so this one may only rest on a shoulder on the way there."]}, "run_times": ["a crystal's r²SCAN+rVV10 relaxation in VASP, with steps from PET-MAD, 6 runs (12 atoms): 264 to 519 s each on 8 vCPUs (AMD EPYC).", "a search of the faces with the learned potential PET-MAD, 2 runs (42 atoms): 252 to 302 s each on 16 vCPUs (Intel Xeon).", "a film's r²SCAN+rVV10 relaxation in VASP, with steps from PET-MAD, 3 runs (42 atoms): 335 to 860 s each on 16 vCPUs (AMD EPYC, Intel Xeon).", "relaxations with the learned potential PET-MAD, 4 runs (42 atoms): 44 to 80 s each on 8 vCPUs (AMD EPYC).", "a film's single points in VASP, in r²SCAN+rVV10, r²SCAN, PBEsol and the LDA, with Bader's charges by critic2 (42 atoms): 450 s on 16 vCPUs (AMD EPYC).", "a film's one-shot HSE06 single point in VASP, after one in r²SCAN+rVV10 (42 atoms): 574 s on 16 vCPUs (AMD EPYC).", "a film's HSE06 single point in VASP, after one in r²SCAN+rVV10 (42 atoms): 2,182 s on 32 vCPUs (Intel Xeon).", "a crystal's single points in VASP, in r²SCAN+rVV10, r²SCAN, PBEsol and the LDA, with Bader's charges by critic2, 2 runs (12 atoms): 183 to 257 s each on 8 vCPUs (AMD EPYC).", "a crystal's one-shot HSE06 single point in VASP, after one in r²SCAN+rVV10, 3 runs (12 atoms): 124 to 227 s each on 8 vCPUs (AMD EPYC).", "a crystal's HSE06 single point in VASP, after one in r²SCAN+rVV10, 3 runs (12 atoms): 583 to 751 s each on 32 vCPUs (AMD EPYC).", "a crystal's r²SCAN+rVV10 relaxation in VASP, with steps from PET-MAD, 3 runs (12 to 24 atoms): 415 to 482 s each on 16 vCPUs (AMD EPYC).", "a crystal's single points in VASP, in r²SCAN+rVV10, r²SCAN, PBEsol and the LDA, with Bader's charges by critic2 (12 atoms): 176 s on 16 vCPUs (AMD EPYC)."]}